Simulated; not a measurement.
{"formula": "NaFe(SO4)2", "space_group": "C2/m", "property": "orbital make-up of the electronic states", "method": {"name": "r²SCAN+U (U = 2.5 eV on Fe), with Löwdin's projections of the states", "program": "our DFT code", "known_error": "In our tests on eleven compounds of Cr to Ni, VASP's U, which acts on other orbitals than our DFT code's, gave the d states 1 to 9 points more of the valence edge, in one made the lowest empty state another band's, and moved the d states' centre up by up to 0.4 eV and the anion's p down by up to 0.6 in the five where those were compared, while another choice of orbitals often changes a share by 10 to 60% of itself."}, "notes": ["Our DFT code projects the states on free atoms' orbitals, made orthogonal by Löwdin's method, and our own script averages over energy, so counts and shares are approximate.", "A shell's centre is the mean energy of the middle 80% of its filled states, over all its element's atoms, and its marks are the means around their 10% and 90% points. Its count includes its share of the bonds, so a formally empty shell has one too.", "What a shell has below the lowest energy that is counted, as in the 2s bands of N, O and F, is left out, so its count can be short.", "Energies are from the valence-band top, and states are counted down to −12 eV. A shell may have gaps between its marks, so its centre is a mean and needn't be a level. Weight in a distant band can pull a mark far out, and the centre too.", "The U lowers the filled states of the shell that it acts on and raises the empty ones, so these figures depend on its size.", "The shares of the highest filled and the lowest empty state are means over any states that are degenerate with them. Those within 0.3 eV can differ, since a flatter band nearby can outweigh that state.", "The rest of the states lies in shells that aren't named, such as most elements' outer s, or in no orbital, as between the atoms. Most metals' empty p shells aren't projected on, so their neighbours' counts and shares take in part of that weight.", "The remaining notes are on the crystal's structure and ground state.", "In our tests on oxides, the gap in r²SCAN with a U missed measured ones by 0.5 eV on average, and was about as often too wide as too narrow.", "r²SCAN+U can choose the wrong magnetic order, or give one to a crystal that really has none."], "structure": {"cell": {"a": 8.019, "b": 5.2, "c": 7.09, "beta": 91.52}, "sites": [["Na", "2a", 0, 0, 0], ["Fe", "2c", 0, 0, 0.5], ["S", "4i", 0.3601, 0, 0.723], ["O", "4i", 0.2406, 0, 0.5599], ["O", "4i", 0.2824, 0, 0.9036], ["O", "8j", 0.0313, 0.2672, 0.2947]], "relaxed_in": "r²SCAN+U (U = 2.5 eV on Fe)", "starting_structure": "a calculated one from the Materials Project"}, "values": {"filled_shells": {"Fe 3d": {"electrons_per_atom": 5.6, "centre_eV": -6.03, "lower_mark_eV": -8.3, "upper_mark_eV": -2.2}, "S 3p": {"electrons_per_atom": 1.2, "centre_eV": -6.24, "lower_mark_eV": -7.8, "upper_mark_eV": -3.3}, "O 2p": {"electrons_per_atom": 4.9, "centre_eV": -3.05, "lower_mark_eV": -7.5, "upper_mark_eV": -0.5}}, "shares_within_0.3_eV_of_the_valence_band_top_percent": {"O 2p": 96, "Fe 3d": 3, "the rest": 1}, "shares_within_0.3_eV_of_the_conduction_band_bottom_percent": {"Fe 3d": 90, "O 2p": 9, "S 3p": 1, "the rest": 1}, "shares_of_the_highest_filled_state_percent": {"O 2p": 96, "Fe 3d": 3, "the rest": 1}, "shares_of_the_lowest_empty_state_percent": {"Fe 3d": 91, "O 2p": 7, "S 3p": 1, "the rest": 2}}, "ground_state": {"method": "r²SCAN+U", "program": "our DFT code", "energy_above_hull_meV_per_atom": 0, "magnetic_order": "antiferromagnetic"}, "run_times": {"this_property": ["Our DFT code, r²SCAN+U single point with density of states (24 atoms, 72 k-points, 672-point k-mesh for the density of states, spin-polarised): 76 s on 16 vCPUs (AMD EPYC)."]}}